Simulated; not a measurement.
{"formula": "ScMg5", "space_group": "Cmmm", "property": "orbital make-up of the electronic states", "method": {"name": "r²SCAN, with Löwdin's projections of the states", "program": "our DFT code", "known_error": "In our tests on 61 crystals, our DFT code and VASP agreed within 0.05 eV on a centre and 1 point on a share nine times in ten, but another choice of orbitals often changes a share by 10 to 60% of itself, and typically moves a centre by 0.1 eV, or by 0.3 for an early metal's d and 0.7 for a metal's p."}, "notes": ["Our DFT code projects the states on free atoms' orbitals, made orthogonal by Löwdin's method, and our own script averages over energy, so counts and shares are approximate.", "A shell's centre is the mean energy of the middle 80% of its filled states, over all its element's atoms, and its marks are the means around their 10% and 90% points. Its count includes its share of the bonds, so a formally empty shell has one too.", "Energies are from the Fermi level, and states are counted down to −17 eV. A shell may have gaps between its marks, so its centre is a mean and needn't be a level. Weight in a distant band can pull a mark far out, and the centre too.", "Densities of states are of both spins, and are converged to about 5%, except beside narrow peaks and in dips. Those at the Fermi level are averaged over about 0.1 eV, so beside a steep edge they take in its tail.", "The d shell of Sc is wide enough to take in part of the neighbours' states, so its weight in the filled states and at the Fermi level can be too high."], "caution": "Some of these results are doubtful; see the notes after them.", "structure": {"cell": {"a": 3.932, "b": 14.374, "c": 4.832}, "sites": [["Sc", "2a", 0, 0, 0], ["Mg", "2c", 0.5, 0, 0.5], ["Mg", "4i", 0, 0.3312, 0], ["Mg", "4j", 0, 0.1635, 0.5]], "relaxed_in": "r²SCAN", "starting_structure": "a calculated one from the Materials Project"}, "values": {"filled_shells": {"Sc 3d": {"electrons_per_atom": 2.3, "centre_eV": -0.94, "lower_mark_eV": -2.7, "upper_mark_eV": -0.1}}, "states_at_the_fermi_level_per_eV_per_atom": 0.53, "mean_states_per_eV_per_atom_in_ranges_from_the_fermi_level": {"−1.5 to 0 eV": 0.54, "−0.3 to 0 eV": 0.55, "0 to 0.3 eV": 0.58, "0 to 1.5 eV": 0.62}, "shares_at_the_fermi_level_percent": {"Sc 3d": 52, "the rest": 48}, "states_at_the_fermi_level_per_eV_per_atom_of_its_element": {"Sc 3d": 1.65}}, "ground_state": {"method": "r²SCAN", "program": "our DFT code", "energy_above_hull_meV_per_atom": 8, "magnetic_order": "none"}, "notes_on_the_results": {"notes": ["Within 1.5 eV of the Fermi level the density of states, per eV and atom and averaged over about 0.1 eV, is highest (0.99) at the upper end of that range. Within 1.5 eV of the Fermi level it is lowest (0.44) at the lower end of that range.", "The rest of the states lies in shells that aren't named, such as most elements' outer s, or in no orbital, as between the atoms. At the Fermi level it is so large that the named shells are a poor description. Most metals' empty p shells aren't projected on, so their neighbours' counts and shares take in part of that weight.", "The remaining notes are on the crystal's structure and ground state.", "The crystal's relaxation began in space group Amm2 with 6 atoms in the primitive cell, and ended within 0.03 Å of the higher symmetry of space group Cmmm."]}, "run_times": {"this_property": ["Our DFT code, r²SCAN single point with density of states (6 atoms, 648 k-points, 4,046-point k-mesh for the density of states): 16 s on 16 vCPUs (AMD EPYC)."]}}